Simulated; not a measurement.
{"formula": "HfS3", "space_group": "P2_1/m", "property": "band gap's change with temperature", "method": {"name": "the non-adiabatic theory of Allen, Heine and Cardona, with r²SCAN's electrons and harmonic phonons from displaced atoms in a supercell", "program": "VASP 6.6.1, with our DFT code for the Born charges, the electronic permittivity and the expansion's effect on the gap; UPET 0.3.1 for the learned potentials; phonopy 4.13.0 to test the phonons; and our own scripts for the force constants, the longest polar waves, Fröhlich's estimate and the expansion", "known_error": "In our tests on tetrahedral group IV, III–V and II–VI semiconductors, 12 slopes near 300 K were typically 12% off measurement, mostly too gentle, and 15 zero-point shifts 40% off (most against the values in Miglio et al., arXiv:2011.12765), mostly too large in size, but other crystals may err far more: in LiH the method missed nearly all of the gap's measured fall from 0 to 300 K."}, "notes": ["Each shift, and each change of the cell, is from the static crystal, whose atoms are at rest. A band edge's shift is positive upward in energy. The edges' wave vectors are the ground state's, and a real or warm crystal may order its valleys otherwise. Excitons, spin–orbit coupling and the phonons' anharmonicity are left out.", "The thermal expansion is by the quasi-harmonic approximation to first order, in the learned potential PET-OMAD, on a structure that the potential relaxed and DFT didn't. Its strains are put on the cell that is given, and DFT gives their effect on the gap.", "That expansion may be far off, as the learned potential that gives it has no dispersion, which layers, chains and molecules need.", "The phonons were calculated in one supercell, of 96 atoms and with one wave vector for its electrons, and interpolated to a mesh of 20×20×8, with a correction for longer polar waves.", "With Hf, spin–orbit coupling can change an edge and its shift.", "The vibrations are calculated without rVV10, in the cell that was relaxed with it.", "In our tests on layered HfS₂ and MoSe₂, the gap's fall from 0 to 300 K at a fixed lattice was a fifth and a half of the measured one (PMC9502516 and PMC8978178), and the expansion made both misses larger.", "Fröhlich's binding, αħω, is what the field of the polar phonons alone would give a carrier at its band edge, and is only for comparison. Its mass is the square of the mean of √m over directions and over the edge's bands, a polar phonon's energy from the edge.", "A band edge's k is in the reciprocal vectors of the cell that is given.", "The remaining notes are on the crystal's structure and ground state.", "The gap in r²SCAN+rVV10 is typically 20 to 30% too narrow, by our tests."], "caution": "Some of these results are doubtful; see the notes after them.", "values": {"slope_at_300_K_meV_per_K": null, "zero_point_shift_meV": null, "shift_at_300_K_meV": null, "change_from_0_to_300_K_meV": null, "band_gap_at_300_K_in_r²SCAN+rVV10_eV": null, "by_vibrations_at_a_fixed_lattice": {"slope_at_300_K_meV_per_K": -0.21, "zero_point_shift_meV": -66, "shift_at_300_K_meV": -104}, "valence_edge_at_a_fixed_lattice": {"at": "a point near k = (0.2, 0, −0.05)", "slope_at_300_K_meV_per_K": 0.25, "zero_point_shift_meV": 56, "shift_at_300_K_meV": 104}, "conduction_edge_at_a_fixed_lattice": {"at": "the zone-boundary point k = (0, 0, 0.5)", "slope_at_300_K_meV_per_K": 0.04, "zero_point_shift_meV": -10, "shift_at_300_K_meV": -1}, "frohlich_coupling": {"hole": 0.74, "electron": 0.75}, "frohlich_binding_meV": {"hole": 25, "electron": 26}, "frohlich_mass_m_e": {"hole": 0.89, "electron": 0.95}, "mean_electronic_permittivity": 6.8, "mean_static_permittivity": 9.9, "mean_polar_phonon_meV": 34, "mean_phonon_meV": 29, "rms_displacement_along_one_axis_pm": {"S": {"0 K": 5.1, "300 K": 9.4}, "Hf": {"0 K": 3.1, "300 K": 7.7}}}, "structure": {"cell": {"a": 5.104, "b": 3.596, "c": 8.987, "beta": 97.43}, "sites": [["Hf", "2e", 0.2149, 0.25, 0.3453], ["S", "2e", 0.0302, 0.25, 0.8277], ["S", "2e", 0.6233, 0.25, 0.8301], ["S", "2e", 0.7377, 0.25, 0.4466]], "relaxed_in": "r²SCAN+rVV10", "starting_structure": "a calculated one from the Materials Project"}, "ground_state": {"method": "r²SCAN+rVV10", "program": "our DFT code", "energy_above_hull_meV_per_atom": 0, "band_gap_eV": 1.42, "band_gap_with_spin_orbit_eV": 1.42, "magnetic_order": "none"}, "notes_on_the_results": {"notes": ["The expansion changes the volume by +0.53% at 0 K and +1.64% at 300 K, by which temperature it has changed a by +0.31%, b by +0.34% and c by +0.94%.", "That would move the gap by +18 meV at 0 K and +36 meV at 300 K, with a slope of +0.102 meV/K.", "With that expansion the gap's shifts at 0 and 300 K would be −48 and −68 meV, with a slope of −0.109 meV/K. Those totals are too unsure to be among the values, and the shifts at a fixed lattice aren't those of a real crystal.", "Halving that mesh moves the shifts at 0 and 300 K by 10 and 6 meV, and the slope by 0.02 meV/K.", "In VASP's runs for the vibrations, the gap between the wave vectors of the ground state's edges is 1.45 eV before any shift.", "The modes that slide and bend the layers are therefore rough, and so is the slope, which they feed."]}, "run_times": {"this_property": ["Our DFT code, r²SCAN single point (8 atoms, 96 k-points): 16 s on 4 vCPUs (Intel Xeon).", "Our DFT code, r²SCAN DFPT permittivity and Born charges with their ground state (8 atoms, 96 k-points, 640-point k-mesh for the field's response in a reduced basis): 5.2 min on 16 vCPUs (AMD EPYC).", "The learned potential PET-OMAD, relaxation, and quasi-harmonic phonons in supercells (8-atom unit cell): 2.1 min on 4 vCPUs (AMD EPYC).", "Our DFT code, r²SCAN+rVV10 single point, 4 runs (8 atoms, 252 k-points): 36 s each on 4 vCPUs (Intel Xeon), summing to 2.4 min.", "Our DFT code, r²SCAN+rVV10 single point with band energies, 6 runs (8 atoms, 60 k-points): from 4 s (bands at 1 k-point) to 21 s (bands at 57 k-points) on 4 vCPUs, summing to 92 s."]}}